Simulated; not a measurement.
{"formula": "La3Pd4Si2", "space_group": "C2/m", "property": "relaxed structure and formation energy", "method": {"name": "r²SCAN", "program": "dft", "known_error": "On alloys and other crystals with few anions or none in our tests, it missed measured formation enthalpies by 0.05 eV per atom and volumes by 1.5% on average. Its competing phases and elements may have used any of our builds. Put on one zero, their energies agreed within 0.13 meV per atom in nine of ten, but about one magnetic run in fifty ended in another state."}, "notes": ["The hull is built from a list of measured and predicted phases of these elements, in the same method. Most of those were relaxed by a learned potential and then loosely by DFT, which in a few left the potential's cell as it was.", "In our tests the cohesive energies of 22 transition metals missed by 0.4 eV per atom on average, and a compound carries its elements' errors in proportion.", "The states at the Fermi level are averaged over about 0.1 eV.", "A label such as La1 counts that element's sites, in the structure's order.", "The formation energy is relative to double hcp La, fcc Pd (ferromagnetic in r²SCAN, unlike the real metal; the moments lower that metal by about 10 meV per Pd atom) and diamond Si.", "Our list of phases has no other structure of this formula, so none was compared."], "values": {"formation_energy_eV_per_atom": -0.913, "energy_above_hull_meV_per_atom": 42, "cohesive_energy_eV_per_atom": 5.08, "band_gap_eV": 0.0, "states_at_fermi_level_per_eV_per_atom": 0.76, "unenhanced_sommerfeld_coefficient_mJ_per_K2_per_mol_of_atoms": 1.8, "density_g_per_cm3": 7.53, "volume_Å3_per_atom": 22.01, "magnetic_order": "none", "dimensions_of_bonding": 3, "is_polar": false, "nearest_neighbours_Å": {"Pd–Si": 2.43, "La–Pd": 3.01}, "neighbours": {"La1": "8 Pd (4 at 3.09, 2 at 3.53 and 2 at 3.57 Å), 4 Si at 3.35 Å and 2 La at 3.96 Å", "La2": "8 Pd at 3.01 to 3.57 Å, 4 Si (1 at 3.12, 2 at 3.29 and 1 at 3.61 Å) and 2 La at 3.50 and 3.96 Å", "Pd1": "3 Si (2 at 2.43 and 1 at 2.49 Å), 2 Pd at 2.97 Å and 6 La (1 at 3.15, 2 at 3.27 and 3 at 3.57 Å)", "Pd2": "1 Si at 2.48 Å, 2 Pd at 2.80 Å and 6 La (5 at 3.01 to 3.15 and 1 at 3.53 Å)", "Si": "4 Pd (2 at 2.43, 1 at 2.48 and 1 at 2.49 Å) and 5 La (1 at 3.12, 2 at 3.29 and 2 at 3.35 Å) [1 more La at 3.61 Å]"}, "shortest_distances_of_other_pairs_Å": {"Si–Si": 3.93}, "lowest_mixture_of_other_formulas": [{"formula": "LaPdSi", "space_group": "P2_1/c", "share_of_atoms": 0.5, "formation_energy_eV_per_atom": -0.994, "structure_is_from": "the Materials Project"}, {"formula": "La3Pd5Si", "space_group": "Imma", "share_of_atoms": 0.5, "formation_energy_eV_per_atom": -0.915, "structure_is_from": "the Materials Project"}], "energy_above_that_mixture_meV_per_atom": 42}, "structure": {"cell": {"a": 11.229, "b": 4.288, "c": 9.016, "beta": 114.16}, "sites": [["La", "2a", 0, 0, 0], ["La", "4i", 0.3725, 0, 0.3057], ["Pd", "4i", 0.1504, 0, 0.4338], ["Pd", "4i", 0.2854, 0, 0.9265], ["Si", "4i", 0.3493, 0, 0.6939]], "relaxed_in": "r²SCAN", "before_relaxation": {"source": "a calculated one from the Alexandria database", "space_group": "C2/m", "cell": {"a": 10.946, "b": 4.409, "c": 8.85, "beta": 112.49}, "sites": [["La", "2a", 0, 0, 0], ["La", "4i", 0.3679, 0, 0.3085], ["Pd", "4i", 0.1241, 0, 0.4259], ["Pd", "4i", 0.2861, 0, 0.9249], ["Si", "4i", 0.3432, 0, 0.6792]]}}, "notes_on_the_results": {"notes": ["DFT reaches this structure both by itself and after a learned potential has taken the relaxation's first steps. No distortion of lower symmetry was looked for, except any that an order of spins or orbitals brings, so the crystal may be unstable against one.", "The relaxed crystal is itself among the listed phases, one from Alexandria.", "No lower state came from starting with parallel or opposed spins."]}, "run_times": {"relaxation_and_ground_state": ["The learned potential PET-MAD, first guess at the structure, which DFT may not use (9 atoms): 11 s on 4 vCPUs (AMD EPYC).", "r²SCAN single point, 5 runs (9 atoms): from 14 s to 23 s (both of those: 192 k-points, light settings) on 4 vCPUs (Intel Xeon), summing to 92 s.", "r²SCAN single point, 18 runs: from 6 s (9 atoms, 192 k-points, spin-polarised, light settings) to 37 s (18 atoms, 96 k-points, spin-polarised, light settings) on 16 vCPUs, summing to 4.5 min.", "r²SCAN relaxation, 2 runs (9 atoms): 6 s (100 k-points, 6 steps) and 10 s (240 k-points, 4 steps) on 16 vCPUs (AMD EPYC).", "r²SCAN single point with band energies (9 atoms, 240 k-points, bands at 314 k-points): 13 s on 16 vCPUs (AMD EPYC).", "Together these used 86 vCPU-minutes."]}}